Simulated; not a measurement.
{"formula": "Cs4CeF7", "space_group": "C2/m", "property": "effective masses", "method": {"name": "r²SCAN+U without spin–orbit coupling or phonons, as the bare bands' conductivity masses, averaged over each edge's carriers at 300 K", "program": "The DFT code and BoltzTraP2 26.3.1"}, "notes": ["A carrier's mass is the harmonic mean over directions.", "The distance to the next band is the least at one k-point, among the states within 0.1 eV of the edge.", "A density-of-states mass is that of one band with both spins which would hold as many carriers.", "The moments are held in their order, which a real crystal may have lost at 300 K. Another order, even of nearly the same energy, can halve or double a heavy mass.", "Values are capped at 50 mₑ. A heavier mass is only rough, and the interpolation's noise can make it far too light.", "These masses can depend strongly on the U, and with the same U two codes differed by a quarter in one of our tests. Real carriers in such a crystal may hop as small polarons, which are left out.", "The remaining notes are on the crystal's structure and ground state.", "In our tests on UO₂, CeO₂ and CeF₃, the gap in r²SCAN+U was about 1 to 3 eV too narrow (against the measured gaps in Chen and Kaltsoyannis, J. Phys. Chem. C 126, 11426, 2022; Lukens et al., Chemical Science, 2023; and Itoh et al., Journal of Luminescence, 2009).", "r²SCAN+U can choose the wrong magnetic order, or give one to a crystal that really has none."], "caution": "Some of these results are doubtful; see the notes after them.", "values": {"electron_mass_mₑ": 10, "electron_masses_by_direction_mₑ": {"along b": 3.9, "at 2° from the normal to the ab plane": 45, "at 2° from a": 50}, "electron_density_of_states_mass_mₑ": 9.1, "effective_density_of_conduction_states_at_300_K_per_cm3": 6.9e+20, "conduction_bottom_at": "Γ", "distance_to_the_next_conduction_band_of_its_spin_eV": 0.08, "distance_to_the_conduction_bottom_of_the_other_spin_eV": 0.01, "hole_mass_mₑ": "over 50", "hole_masses_by_direction_mₑ": {"along b": "over 50", "across that direction": "over 50"}, "hole_density_of_states_mass_mₑ": 21, "effective_density_of_valence_states_at_300_K_per_cm3": 2.5e+21, "valence_top_at": "Γ", "distance_to_the_next_valence_band_of_its_spin_eV": "over 3", "distance_to_the_valence_top_of_the_other_spin_eV": "over 3"}, "structure": {"cell": {"a": 14.724, "b": 4.708, "c": 11.22, "beta": 123.55}, "sites": [["Cs", "4i", 0.2767, 0, 0.66], ["Cs", "4i", 0.4242, 0, 0.2701], ["Ce", "2a", 0, 0, 0], ["F", "2b", 0, 0.5, 0], ["F", "4i", 0.0245, 0, 0.2198], ["F", "4i", 0.1839, 0, 0.1171], ["F", "4i", 0.3599, 0, 0.4742]], "relaxed_in": "r²SCAN+U (U = 1 eV on Ce)", "starting_structure": "a calculated one from the Alexandria database"}, "ground_state": {"method": "r²SCAN+U", "program": "dft", "energy_above_hull_meV_per_atom": 63, "magnetic_order": "ferromagnetic", "kind_of_order_is_decided_in_this_method": false}, "notes_on_the_results": {"notes": ["Holes, whose edge lies at Γ: 670 mₑ along b and over 100000 across that direction, with a harmonic mean of 2000. Their density-of-states mass, that of one band with both spins which would hold as many carriers as all their valleys do, is 21.4 mₑ. At the edge's own wavevector, the next band of its spin lies 3.58 eV lower. Among the states within 0.1 eV of the edge, that vertical distance falls to about 3.49 eV. The other spin's edge lies about 3.50 eV lower.", "The conduction band may be cerium's 4f, which r²SCAN misplaces.", "The remaining notes are on the crystal's structure and ground state.", "Started from a learned potential's guess instead, DFT relaxes the crystal into another form, with space group C2/m and 25.11 Å³ per atom, which is 3 meV per atom lower.", "The magnetic order is undecided, since the lowest states are too close to rank with confidence."], "on_the_method": {"known_error": "We have no test on magnets or on bands as narrow as its electrons' and holes', whose masses depend strongly on the functional and the U, and whose real carriers often hop as small polarons."}}, "run_times": {"this_property": ["r²SCAN+U single point with band energies, 6 runs (12 atoms, 144 k-points, spin-polarised): from 19 s (bands at 2 k-points) to 94 s (bands at 320 k-points) on 16 vCPUs (Intel Xeon), summing to 5.3 min.", "BoltzTraP2, band interpolation and Boltzmann transport (12 atoms, 6 bands, 354 irreducible k-points): 10 s on 4 vCPUs (Intel Xeon).", "Together these used 86 vCPU-minutes."]}}